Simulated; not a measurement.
{"formula": "C10H20I2N2O2Si2", "space_group": "P2_1/c", "property": "refractive index and optical absorption", "method": {"name": "r²SCAN+rVV10 by independent particles, moved to HSE06's gap, without excitons, local fields, phonons or spin–orbit coupling", "program": "dft", "known_error": "In our tests on three crystals of molecules or rare-gas atoms the refractive index was 6 to 9% too high, partly because their relaxed cells are denser than the measured ones."}, "notes": ["Local fields, which are strong in a molecule or a molecular ion, would lower the index most along its bonds, and can halve the birefringence, though they hardly changed a carbonate's. If p, d or f levels of I form a band edge, spin–orbit coupling mixes them, which can brighten a weak or forbidden transition, though not one that parity forbids.", "The onsets rest on HSE06's gap, which is too narrow in such crystals, and leave out excitons, which lower a real edge and so take back much of that error, or reverse it. In our two tests, that gap lay 0.3 and 0.4 eV above the measured edge of absorption.", "Coordinates of k are in the reciprocal axes of the conventional cell.", "The remaining notes are on the crystal's structure and ground state.", "In a crystal of molecules, the gap in r²SCAN+rVV10 was typically 35 to 45% narrower than by G₀W₀ in our tests.", "With spin–orbit coupling a gap in r²SCAN+rVV10 is usually too narrow, so it needn't be nearer the real one than the gap without."], "caution": "Some of these results are doubtful; see the notes after them.", "values": {"refractive_index_at_long_wavelengths": 1.74, "electronic_permittivity": 3.03, "refractive_index_at_589_nm": 1.77, "refractive_index_at_589_nm_by_polarisation": {"at 20° from c": 1.7, "at 34° from a": 1.78, "along b": 1.84}, "birefringence_at_long_wavelengths": 0.119, "birefringence_at_589_nm": 0.133, "abbe_number": 32, "onset_of_direct_absorption_at_1_per_μm_eV": 4.4, "onset_above_band_gap_eV": 0.01, "onset_of_direct_absorption_at_10_per_μm_eV": 4.89, "direct_absorption_at_589_nm_per_μm": 0, "efficiency_of_an_ideal_solar_cell_0.5_μm_thick_by_direct_absorption_percent": 0.0}, "structure": {"cell": {"a": 7.23, "b": 9.778, "c": 12.017, "beta": 103.15}, "sites": [["N", "4e", 0.0217, 0.1355, 0.0333], ["H", "4e", 0.0638, 0.7081, 0.8714], ["H", "4e", 0.0255, 0.1517, 0.5109], ["H", "4e", 0.1971, 0.6567, 0.6127], ["H", "4e", 0.2238, 0.2126, 0.3593], ["H", "4e", 0.269, 0.6098, 0.486], ["H", "4e", 0.4007, 0.1577, 0.8799], ["H", "4e", 0.4263, 0.7188, 0.9086], ["H", "4e", 0.4239, 0.0766, 0.5428], ["H", "4e", 0.4595, 0.1707, 0.352], ["H", "4e", 0.425, 0.5743, 0.8193], ["Si", "4e", 0.2949, 0.2186, 0.6762], ["C", "4e", 0.0459, 0.2256, 0.5809], ["C", "4e", 0.1606, 0.5934, 0.5354], ["C", "4e", 0.1657, 0.0531, 0.0687], ["C", "4e", 0.3496, 0.2496, 0.3326], ["C", "4e", 0.4852, 0.1396, 0.6169], ["O", "4e", 0.3173, 0.0998, 0.1335], ["I", "4e", 0.16, 0.5618, 0.2217]], "relaxed_in": "r²SCAN+rVV10", "starting_structure": "a measured one from the Crystallography Open Database"}, "ground_state": {"method": "r²SCAN+rVV10", "program": "dft", "energy_above_hull_meV_per_atom": 227, "magnetic_order": "none"}, "notes_on_the_results": {"notes": ["Every transition is moved up by 0.82 eV, which makes the least direct gap 4.40 eV, as in HSE06. That is also its band gap.", "The transition across r²SCAN+rVV10's least direct gap, at a point near k = (0.21, 0.39, −0.28), is weak: its Kane energy 2|p|²/m is 0.05 eV, as a mean over polarisations. Several states lie at each end, and the Kane energy is summed over those at one end. The first transition at that point whose mean Kane energy is 1 eV or more lies 1.60 eV higher.", "The polarisations' onsets lie close together: their spread, from where one reaches 1 per μm to where all do, is 0.02 eV.", "Up to 11 eV, the mean ε₂, smoothed by 0.1 eV, has peaks of 0.63 at 4.9 eV, 4.4 at 6.6 eV and 2.8 at 8.7 eV.", "Spin–orbit coupling, which is left out, narrows the least direct gap by 0.27 eV, and may move the onsets by as much."]}, "run_times": {"this_property": ["HSE06 single point with band energies (76 atoms, 6 k-points, bands at 8 k-points): 44 s on 32 vCPUs (Intel Xeon).", "r²SCAN+rVV10 single point with independent-particle optics (76 atoms, 24 k-points, 317 bands, k·p interpolation between the k-points): 48 s on 16 vCPUs (AMD EPYC).", "r²SCAN+rVV10 single point with independent-particle optics (76 atoms, 24 k-points, 1 k-point for the optics, 118 empty bands): 51 s on 16 vCPUs (Intel Xeon).", "Together these used 50 vCPU-minutes."]}}